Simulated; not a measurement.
{"formula": "C9H10ClN3O5Ru", "space_group": "P-1", "property": "Bader charges", "method": {"name": "r²SCAN+rVV10, with Bader's analysis of the density", "program": "our DFT code", "known_error": "In our tests on over 100 crystals, our DFT code's and VASP's mean charges of an element differed by 0.01 e in the median, and by about 0.3 e at most, in perchlorates, where our DFT code's match a calculation with all the electrons."}, "notes": ["Sites are numbered by element in the order of the structure's list, and are given only where an element's atoms differ by 0.05 e or more.", "A Bader charge is not an oxidation state: in a salt it's usually smaller, and in an alloy it also counts how the atoms share the space.", "Our own script averages the atoms' charges, and gives any maximum of the density on a bond between two like atoms of a non-metal or metalloid to those atoms.", "The remaining notes are on the crystal's structure and ground state.", "In a crystal of molecules, the gap in r²SCAN+rVV10 was typically 35 to 45% narrower than by G₀W₀ in our tests."], "values": {"mean_charges_e": {"Ru": 1.13, "C": 0.72, "O": -1.1, "N": -1.09, "H": 0.18, "Cl": -0.65}, "charges_of_unlike_sites_e": {"C1": 0.41, "C2": 1.03, "C3": 1.07, "C4": 1.42, "C5": 0.48, "C6": 0.65, "C7": 0.42, "C8": 1.04, "C9": 0.0, "O1": -1.19, "O2": -1.24, "O3": -0.74, "O4": -1.14, "O5": -1.18, "N1": -1.28, "N2": -1.34, "N3": -0.66, "H1": 0.14, "H2": 0.65, "H3": 0.07, "H4": 0.51, "H5": 0.04, "H6": 0.02, "H7": 0.11, "H8": 0.16, "H9": 0.04, "H10": 0.01}, "mean_basin_volumes_Å3": {"Ru": 13.1, "C": 8.9, "O": 17.0, "N": 12.1, "H": 5.6, "Cl": 31.6}}, "structure": {"cell": {"a": 6.824, "b": 7.614, "c": 13.694, "alpha": 75.23, "beta": 90.72, "gamma": 65.28}, "sites": [["Ru", "2i", 0.1848, 0.2892, 0.2524], ["C", "2i", 0.0434, 0.7862, 0.4171], ["C", "2i", 0.0691, 0.2926, 0.1285], ["C", "2i", 0.0865, 0.8837, 0.6335], ["C", "2i", 0.1883, 0.561, 0.1874], ["C", "2i", 0.1926, 0.8394, 0.3673], ["C", "2i", 0.2147, 0.6719, 0.6518], ["C", "2i", 0.36, 0.7559, 0.0952], ["C", "2i", 0.4629, 0.1502, 0.2213], ["C", "2i", 0.4374, 0.2876, 0.9554], ["O", "2i", 0.002, 0.2878, 0.0525], ["O", "2i", 0.035, 0.7234, 0.185], ["O", "2i", 0.2396, 0.3601, 0.7172], ["O", "2i", 0.3647, 0.5602, 0.1459], ["O", "2i", 0.367, 0.9315, 0.7997], ["N", "2i", 0.1101, 0.0445, 0.3362], ["N", "2i", 0.1305, 0.0378, 0.584], ["N", "2i", 0.1281, 0.5609, 0.7016], ["H", "2i", 0.0464, 0.641, 0.4509], ["H", "2i", 0.1416, 0.3052, 0.7579], ["H", "2i", 0.2114, 0.8447, 0.041], ["H", "2i", 0.2666, 0.0268, 0.5512], ["H", "2i", 0.3552, 0.8331, 0.153], ["H", "2i", 0.292, 0.3705, 0.8993], ["H", "2i", 0.3505, 0.7443, 0.3518], ["H", "2i", 0.3712, 0.6097, 0.625], ["H", "2i", 0.4309, 0.3746, 1.0084], ["H", "2i", 0.4351, 0.1467, 0.998], ["Cl", "2i", 0.3355, 0.2793, 0.419]], "relaxed_in": "r²SCAN+rVV10", "starting_structure": "a measured one from the Crystallography Open Database"}, "ground_state": {"method": "r²SCAN+rVV10", "program": "our DFT code", "energy_above_hull_meV_per_atom": 245, "magnetic_order": "none"}, "notes_on_the_results": {"notes": ["The basins leave out 2% of the cell, where the density is under 0.001 electrons per bohr³."]}, "run_times": {"this_property": ["Our DFT code, r²SCAN+rVV10 single point with Bader charges (58 atoms, 80 k-points): 47 s on 16 vCPUs (Intel Xeon)."]}}